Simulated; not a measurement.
{"formula": "BaCu2SnS4", "space_group": "P3_121", "property": "lattice thermal conductivity", "of": {"temperature_K": 600}, "method": {"name": "the phonons' Boltzmann equation with three-phonon, four-phonon and isotope scattering, and wave-like tunnelling between branches, on forces from r²SCAN", "program": "The DFT code, phono3py 4.13 and FourPhonon 1.3, with our own scripts for the force constants", "known_error": "In our tests near 300 K, some in PBEsol, crystals that were too anharmonic for this method or had imaginary modes came out at 0.3 to 4 times the measured value."}, "notes": ["The crystal is taken as perfectly ordered, and any mixing of its elements on one kind of site, as in a solid solution, would usually lower the conductivity, and greatly if their masses differ widely.", "An element's sites are numbered in the order in which the structure lists them.", "Wavevectors q are in the reciprocal axes of the conventional cell.", "The values leave out spin–orbit coupling.", "The remaining notes are on the crystal's structure and ground state.", "r²SCAN puts Cu's and Ag's filled d levels too high, so such a compound's gap is typically 0.6 to 1.1 eV too narrow, and can close."], "caution": "Some of these results are doubtful; see the notes after them.", "structure": {"cell": {"a": 6.389, "c": 15.718}, "sites": [["Ba", "3a", 0.4261, 0, "1/3"], ["Cu", "6c", 0.0635, 0.4321, 0.4214], ["Sn", "3b", 0.2945, 0, "5/6"], ["S", "6c", 0.0601, 0.5582, 0.0469], ["S", "6c", 0.1124, 0.7653, 0.502]], "relaxed_in": "r²SCAN", "starting_structure": "a calculated one from the Materials Project"}, "values": {"conductivity_W_per_m_K": null}, "ground_state": {"method": "r²SCAN", "program": "dft", "energy_above_hull_meV_per_atom": 0, "magnetic_order": "none"}, "notes_on_the_results": {"notes": ["The conductivity isn't settled, since in displacements as large as thermal motion's at 600 K the cubic forces are 31.7% of the harmonic ones, and we trust force constants of the lattice at rest only up to 30%. The fitted force constants give no imaginary phonon.", "Its phonons' widths are on average 10.1% of their frequencies, where we trust this perturbation theory only up to 8%. The solution itself came to 0.99 W/(m K), as a mean over directions. That and the figures below may be far off, and count as no values. In our tests, crystals that were too anharmonic mostly came out at 0.4 to 0.9 times their measured conductivities, but CuI at 4 times. The force constants were fitted to the forces in 58 randomly displaced supercells, with Born charges found by perturbation theory with r²SCAN.", "By direction, the solution came to 1.00 W/(m K) in the plane of a and b, and 0.97 along c.", "The heat capacity is 1.76 MJ/(m³ K). In displacements as large as classical thermal motion's, the cubic forces are 32% of the harmonic ones. The strongest bonds set that figure, which says little of a loosely held atom. Over all the modes, most of which carry little heat, the phonons' widths are on average 10.1% of their frequencies. Four-phonon collisions make 15% of the scattering of those that carry the heat.", "Half of the heat is carried by phonons below 31 cm⁻¹, and nine tenths below 54, in a spectrum that reaches 364 and whose widest gap runs from 283 to 315. Half is carried by free paths of over 29 nm, in modes that hold 0.31% of the heat capacity. Half is carried by phonons that are faster than 2.2 km/s, and half by those that live longer than 10 ps. These medians follow whichever modes still carry the heat, so more scattering can raise them.", "By frequency, 19% of the heat is carried below 20 cm⁻¹, and from there, in steps of 10 cm⁻¹, the shares are 29, 18, 21, 8 and 2%, with 4% above 70. By branch, counted from the lowest at each wavevector, the first 6 carry 28, 27, 19, 7, 12 and 1%, and the other 66 together 6%.", "These are the 8 modes with the largest shares of the heat on this mesh of 243 wavevectors, each with its number of equivalent wavevectors, its frequency, speed and lifetime, and their joint share: branch 3 at q = (1/9, 0, 0), ×6, 30 cm⁻¹, 4.3 km/s, 17 ps, 12.7%; branch 1 at q = (1/9, 0, 0), ×6, 16 cm⁻¹, 2.4 km/s, 29 ps, 6.9%; branch 2 at q = (1/9, 0, 0), ×6, 17 cm⁻¹, 2.3 km/s, 26 ps, 5.8%; branch 5 at q = (0, 1/9, 1/3), ×6, 44 cm⁻¹, 4.0 km/s, 7.5 ps, 4.8%; branch 5 at q = (1/9, 0, 1/3), ×6, 44 cm⁻¹, 4.0 km/s, 7.2 ps, 4.5%; branch 1 at q = (0, 1/9, 1/3), ×6, 23 cm⁻¹, 2.2 km/s, 18 ps, 3.3%; branch 1 at q = (0, 0, 1/3), ×2, 17 cm⁻¹, 2.4 km/s, 32 ps, 3.2%; branch 2 at q = (1/9, 0, 1/3), ×6, 24 cm⁻¹, 2.3 km/s, 15 ps, 3.2%. The modes nearest Γ also stand for the longer waves that the mesh misses, so their shares, and those of the lowest frequencies, depend on the mesh.", "It would be 14% higher without four-phonon scattering, the same with one isotope of each element, and the same by relaxation times. Tunnelling between modes gives 23% of it, or 0.22 W/(m K), which is left out of the shares of the heat above. Our own correction for the longest sound waves, which phono3py's mesh samples poorly, gives 17% of the conductivity. In grains of 100 nm, whose walls scatter every phonon, it is 0.78 W/(m K), or 79% as much. That includes 0.22 W/(m K) of tunnelling, which was calculated again with the walls' scattering added to the modes' widths. Of the heat in those grains, tunnelling aside, half is carried below 35 cm⁻¹ and nine tenths below 57, and the lowest three branches carry 69%. Tunnelling isn't calculated again for the mean values without four-phonon scattering and with one isotope of each element, but is held at 0.22 W/(m K).", "By the fitted force constants, the lowest optical mode at Γ is 44 cm⁻¹, moving the atoms mostly perpendicular to c, with 38% of its kinetic energy on Ba, 26% on Cu, 18% on S and 17% on Sn; and the lowest mode of the waves that double the cell, at A, is 24 cm⁻¹, moving the atoms mostly perpendicular to c, with 31% of its kinetic energy on Ba, 26% on Cu, 24% on S (12% on S1 and 11% on S2) and 19% on Sn. Under 40 cm⁻¹ the fit can be off by tens of cm⁻¹, and can hide a weak instability. A mode can be low because its atoms are heavy, so these shares needn't show which atom is held most loosely.", "At 600 K its phonons are strongly damped. Heat then also shifts their frequencies, which is left out, and can change the value by a third or more.", "A separate calculation of its harmonic spectrum, by frozen waves, found no imaginary mode at its own wavevectors."]}, "run_times": {"this_property": ["Drawing of randomly displaced supercells: 2 s on 4 vCPUs (AMD EPYC).", "r²SCAN single point, 62 runs: from 9 s (72 atoms, 3 k-points) to 89 s (120 atoms, 2×2×2 k-mesh) on 16 vCPUs, summing to 25 min.", "r²SCAN DFPT permittivity and Born charges with their ground state (24 atoms, 72 k-points, further k-points of its own for the field's response): 3.2 min on 16 vCPUs (AMD EPYC).", "phono3py and FourPhonon, phonon Boltzmann transport with three-phonon scattering and randomly sampled four-phonon processes, after a fit of force constants to given forces (24 atoms, 243 three-phonon q-points): 4.8 min on 16 vCPUs (AMD EPYC).", "Together these used 8.8 vCPU-hours."]}}